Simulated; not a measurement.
{"formula": "Pb(NH3)2Br2", "space_group": "C2/m", "property": "effective masses", "method": {"name": "r²SCAN+rVV10 without spin–orbit coupling or phonons, as the bare bands' conductivity masses, averaged over each edge's carriers at 300 K", "program": "The DFT code and BoltzTraP2 26.3.1", "known_error": "Without spin–orbit coupling, masses in compounds of Tl, Pb, Bi, Po or At can be far off, and in our tests on two lead chalcogenides were about four times the measured ones or more."}, "notes": ["A carrier's mass is the harmonic mean over directions.", "The distance to the next band is the least at one k-point, among the states within 0.1 eV of the edge.", "Spin–orbit coupling on its heavy atoms can change the masses markedly.", "Coordinates of k are in the reciprocal axes of the conventional cell.", "The remaining notes are on the crystal's structure and ground state.", "Without spin–orbit coupling, the gap in r²SCAN+rVV10 of a halide of Tl or Pb is typically about 10% too narrow.", "With spin–orbit coupling a gap in r²SCAN+rVV10 is usually too narrow, so it needn't be nearer the real one than the gap without."], "values": {"electron_mass_mₑ": 0.66, "electron_masses_by_direction_mₑ": {"along b": 0.29, "at 18° from [10−1]": 1.1, "at 24° from [101]": 14}, "electron_density_of_states_mass_mₑ": 1.5, "effective_density_of_conduction_states_at_300_K_per_cm3": 4.4e+19, "conduction_bottom_at": "zone-boundary point k = (1, 0, 0)", "distance_to_the_next_conduction_band_eV": 1.1, "hole_mass_mₑ": 2.5, "hole_masses_by_direction_mₑ": {"along c": 1.4, "along b": 3.5, "normal to the bc plane": 4.8}, "hole_density_of_states_mass_mₑ": 5.4, "effective_density_of_valence_states_at_300_K_per_cm3": 3.2e+20, "valence_top_at": "near k = (1, 0.37, 0)", "distance_to_the_next_valence_band_eV": 0.94}, "structure": {"cell": {"a": 13.657, "b": 4.434, "c": 6.071, "beta": 97.42}, "sites": [["Pb", "2a", 0, 0, 0], ["N", "4i", 0.1381, 0, 0.349], ["H", "4i", 0.2048, 0, 0.2908], ["H", "8j", 0.1353, 0.1832, 0.449], ["Br", "4i", 0.3835, 0, 0.1882]], "relaxed_in": "r²SCAN+rVV10", "starting_structure": "a guess, made by putting other elements into another crystal's structure, and relaxing or resizing it with learned potentials"}, "ground_state": {"method": "r²SCAN+rVV10", "program": "dft", "energy_above_hull_meV_per_atom": 0, "magnetic_order": "none"}, "run_times": {"this_property": ["r²SCAN+rVV10 single point with band energies, 5 runs (11 atoms, 50 k-points): from 4 s (bands at 82 k-points) to 9 s (bands at 320 k-points) on 16 vCPUs, summing to 34 s.", "r²SCAN+rVV10 single point with band energies (11 atoms, 50 k-points, bands at 1 k-point): 5 s on 4 vCPUs (AMD EPYC).", "BoltzTraP2, band interpolation and Boltzmann transport (11 atoms, 2 bands, 599 irreducible k-points): 5 s on 4 vCPUs (Intel Xeon).", "Together these used 9.7 vCPU-minutes."]}}